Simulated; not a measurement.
{"formula": "OsSbSe", "space_group": "P2_1/c", "property": "Bader charges", "method": {"name": "r²SCAN, with Bader's analysis of the density", "program": "our DFT code", "known_error": "In our tests on over 100 crystals, our DFT code's and VASP's mean charges of an element differed by 0.01 e in the median, and by about 0.3 e at most, in perchlorates, where our DFT code's match a calculation with all the electrons."}, "notes": ["A Bader charge is not an oxidation state: in a salt it's usually smaller, and in an alloy it also counts how the atoms share the space.", "Our own script averages the atoms' charges, and gives any maximum of the density on a bond between two like atoms of a non-metal or metalloid to those atoms.", "The values leave out spin–orbit coupling.", "The remaining notes are on the crystal's structure and ground state.", "The gap in r²SCAN is typically 20 to 30% too narrow, by our tests.", "With spin–orbit coupling a gap in r²SCAN is usually too narrow, so it needn't be nearer the real one than the gap without."], "values": {"mean_charges_e": {"Os": -0.13, "Sb": 0.51, "Se": -0.38}, "mean_basin_volumes_Å3": {"Os": 18.6, "Sb": 21.5, "Se": 20.3}}, "structure": {"cell": {"a": 6.414, "b": 6.338, "c": 6.454, "beta": 112.8}, "sites": [["Os", "4e", 0.2131, 0.0053, 0.2001], ["Sb", "4e", 0.3553, 0.635, 0.121], ["Se", "4e", 0.1502, 0.1331, 0.8175]], "relaxed_in": "r²SCAN", "starting_structure": "a calculated one from the Materials Project"}, "ground_state": {"method": "r²SCAN", "program": "our DFT code", "energy_above_hull_meV_per_atom": 0, "magnetic_order": "none"}, "run_times": {"this_property": ["Our DFT code, r²SCAN single point with Bader charges (12 atoms, 180 k-points): 36 s on 4 vCPUs (AMD EPYC)."]}}